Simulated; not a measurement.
{"formula": "C10H17NO3", "space_group": "P2_1", "property": "spin–orbit splittings at the band edges", "method": {"name": "r²SCAN with spin–orbit coupling", "program": "dft", "known_error": "In our tests on 11 semiconductors with no atom heavier than tellurium, r²SCAN's split-off energies were typically 5% under the measured ones (in Carrier and Wei, arXiv:cond-mat/0403409), while its gaps are usually too narrow, and its spin splittings have had only one test against measurement (Sakano et al., arXiv:1205.3005)."}, "notes": ["The bands, and so the gap, were made self-consistent with spin–orbit coupling, with no atom moved.", "The remaining notes are on the crystal's structure and ground state.", "In a crystal of molecules, the gap in r²SCAN+rVV10 was typically 35 to 45% narrower than by G₀W₀ in our tests."], "structure": {"cell": {"a": 5.653, "b": 7.84, "c": 11.24, "beta": 100.7}, "sites": [["C", "2a", 0.0257, 0, 0.3869], ["C", "2a", 0.1049, 0.3208, 0.0233], ["C", "2a", 0.1804, 0.4899, 0.2153], ["C", "2a", 0.1987, 0.5421, 0.5613], ["C", "2a", 0.2657, 0.3646, 0.5224], ["C", "2a", 0.2699, 0.2919, 0.6485], ["C", "2a", 0.2947, 0.3846, 0.1276], ["C", "2a", 0.4365, 0.7286, 0.7135], ["C", "2a", 0.4547, 0.4071, 0.7274], ["C", "2a", 0.4904, 0.4819, 0.0799], ["H", "2a", 0.0291, 0.7444, 0.9421], ["H", "2a", 0.0137, 0.4282, 0.9724], ["H", "2a", 0.0602, 0.0927, 0.3194], ["H", "2a", 0.0382, 0.4185, 0.2469], ["H", "2a", 0.0996, 0.6043, 0.1695], ["H", "2a", 0.1247, 0.3105, 0.4538], ["H", "2a", 0.1857, 0.9862, 0.4579], ["H", "2a", 0.1807, 0.6445, 0.495], ["H", "2a", 0.1871, 0.2425, 0.9618], ["H", "2a", 0.3131, 0.5302, 0.293], ["H", "2a", 0.2965, 0.1554, 0.6624], ["H", "2a", 0.3594, 0.8683, 0.2727], ["H", "2a", 0.3754, 0.0327, 0.8467], ["H", "2a", 0.4087, 0.5872, 0.023], ["H", "2a", 0.4244, 0.4128, 0.8204], ["H", "2a", 0.439, 0.3615, 0.4933], ["H", "2a", 0.4195, 0.8993, 0.9759], ["O", "2a", 0.0343, 0.3365, 0.6718], ["O", "2a", 0.333, 0.8573, 0.6685], ["O", "2a", 0.3925, 0.2239, 0.1855], ["N", "2a", 0.3954, 0.5717, 0.6646]], "relaxed_in": "r²SCAN+rVV10", "starting_structure": "a measured one from the Crystallography Open Database"}, "values": {"r²SCAN_gap_without_the_coupling_eV": 5.36, "r²SCAN_gap_with_the_coupling_eV": 5.36, "valence_top_at": "Γ", "conduction_bottom_at": "Γ", "valence_spin_splitting_meV": 0, "valence_spin_splitting_coefficient_α_eV_Å": "under 0.05", "conduction_spin_splitting_meV": 0, "conduction_spin_splitting_coefficient_α_eV_Å": "under 0.05"}, "ground_state": {"method": "r²SCAN+rVV10", "program": "dft", "energy_above_hull_meV_per_atom": 148, "magnetic_order": "none"}, "notes_on_the_results": {"notes": ["Without the coupling, neither edge is a threefold level that lies clear of the other bands, so no split-off energy is given.", "Spins at the valence edge: the band's two branches lie within 1 meV of each other. Near Γ they have no splitting that is linear in k, or one with a coefficient under 0.05 eV Å.", "Spins at the conduction edge: the band's two branches lie within 1 meV of each other. Near Γ they have no splitting that is linear in k, or one with a coefficient under 0.05 eV Å.", "The remaining notes are on the crystal's structure and ground state.", "Its volume ends 6% smaller than in the measured structure from which it began. The calculation leaves out thermal and zero-point expansion."]}, "run_times": {"this_property": ["r²SCAN single point, 2 runs (62 atoms): 16 s (24 k-points) and 29 s (90 k-points) on 16 vCPUs (Intel Xeon).", "r²SCAN single point with band energies, 2 runs (62 atoms, 24 k-points): 13 s (bands at 20 k-points) and 39 s (bands at 74 k-points) on 16 vCPUs.", "r²SCAN+SOC single point with band energies (62 atoms, 24 k-points, with a search for the band edges over many further k-points): 1.9 min on 16 vCPUs (AMD EPYC).", "Together these used 56 vCPU-minutes."]}}